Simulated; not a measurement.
{"formula": "KTaO3", "space_group": "Pm-3m", "property": "the electronic and static permittivities, Born charges and optical vibrations at Γ", "method": {"name": "the dielectric response, starting from the crystal as relaxed in r²SCAN+D4", "program": "our DFT code", "run_in": "r²SCAN+D4", "as_run": ["Our DFT code calculated the response to a field by perturbation theory in r²SCAN, and the vibrations at Γ from displacements in r²SCAN+D4, for the relaxed crystal."], "by_quantity": ["birefringence: r²SCAN, of the electrons alone, at long wavelengths; in size", "electronic permittivity: r²SCAN", "refractive index: r²SCAN, of the electrons alone, at long wavelengths"], "in_general": "Perturbation theory gives the electronic permittivity and, except in most magnets, the Born charges. Where it can't take the ground state's functional, another stands in. Harmonic vibrations give the ions' part. Against measurements, r²SCAN's electronic permittivity was typically 5% off (HSE06's 2%), at worst 31% high or 66% low, and the top frequency 3%. Across 120 crystals, r²SCAN's static permittivity was typically 4% off below 20, and 21% above. Our DFT code gives the electrons' response and force constants. A repeat uses VASP. Our own scripts take slopes where runs give only forces or Berry phases, impose symmetry and sum rules, find the modes, and apply Gonze and Lee's formulas."}, "notes": ["Our DFT code calculated the response to a field by perturbation theory in r²SCAN, and the vibrations at Γ from displacements in r²SCAN+D4, for the relaxed crystal."], "caution": "Some of these results are doubtful; see the notes after them.", "values": {"electronic_permittivity": "4.91 (in r²SCAN)", "static_permittivity": null, "refractive_index": "2.215 (in r²SCAN)", "birefringence": "0 (in r²SCAN)", "lowest_optical_vibration_at_Γ_in_cm⁻¹": 14, "highest_vibration_at_Γ_without_the_longitudinal_shift_in_cm⁻¹": 535, "highest_vibration_at_Γ_with_the_longitudinal_shift_in_cm⁻¹": 803}, "structure": {"cell": {"a": 3.985}, "sites": [["K", "1a", 0, 0, 0], ["Ta", "1b", 0.5, 0.5, 0.5], ["O", "3c", 0, 0.5, 0.5]], "relaxed_in": "r²SCAN+D4", "starting_structure": "a measured one from the Crystallography Open Database"}, "notes_on_the_results": {"notes": ["Electronic permittivity ε∞, with the ions held: 4.91. Well below the gap and above the vibrations, the mean gives a refractive index of 2.215.", "Born charges in e, as means over directions: K +1.13, Ta +8.55, O −3.23 (principal values −6.38, −1.65 and −1.65).", "The static permittivity is too unsure to count as a result. A polar vibration, at 14 cm⁻¹, is too near zero to tell whether the crystal would distort, since for such a vibration a real frequency under 50 cm⁻¹ can't be told from an imaginary one. As calculated, the static permittivity would be 8447. The polar vibrations' mean frequency, weighted by what each adds and taken over inverse squares, is only roughly 14 cm⁻¹.", "Optical vibrations at Γ, without the longitudinal shift, in cm⁻¹: 14* (×3), 192* (×3), 270 (×3), 535* (×3). Those marked * are infrared-active. The lowest one's kinetic energy is 70% O and 27% Ta, and the highest one's 100% O. With the field that a long polar wave brings, the highest frequency in any direction is 803 cm⁻¹, and that vibration's kinetic energy is 92% O."], "on_the_method": {"caveats": ["The static permittivity is too unsure to count as a result. A polar vibration, at 14 cm⁻¹, is too near zero to tell whether the crystal would distort, since for such a vibration a real frequency under 50 cm⁻¹ can't be told from an imaginary one."]}}, "run_times": {"this_calculation": ["Our DFT code, r²SCAN+D4 finite-difference Γ-point phonons with their ground state (5 atoms, 128 k-points): 15 s on 4 vCPUs (Intel Xeon).", "Our DFT code, r²SCAN DFPT permittivity and Born charges with their ground state (5 atoms, 128 k-points, 128-point k-mesh for the field's response in a reduced basis): 18 s on 4 vCPUs (AMD EPYC).", "Together these used 2.2 vCPU-minutes."]}}